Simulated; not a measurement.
{"formula": "FeSi2", "space_group": "Cmce", "property": "band gap", "method": {"name": "HSE06, without phonons or spin–orbit coupling, but for the values that name the coupling", "program": "dft", "known_error": "In our tests on eight compounds of Cr, Fe, Co or Ni without moments, HSE06's gap was always wider than the measured one, by 0.5 to 2.3 eV, about as much as it lay above plain r²SCAN's."}, "notes": ["If this gap lies between the filled and the empty d levels of Fe, HSE06 may overstate it, since in pyrite it sets such levels over 1 eV farther apart than GW does (Zhang and Jiang, 2021, Front. Chem. 9, 747972).", "Coordinates of k are in the reciprocal axes of the conventional cell."], "values": {"band_gap_eV": 1.6, "gap_type": "indirect", "valence_top_at": "zone-boundary point k = (1, 0, 0)", "conduction_bottom_at": "zone-boundary point k = (0, 0, 0.5)", "least_direct_gap_eV": 1.69, "least_direct_gap_at": "zone-boundary point k = (1, 0, 0)", "band_gap_with_spin_orbit_eV": 1.6}, "measured": ["The measured band gap is about 0.814 eV, an indirect gap, less the exciton binding energy, at 4 K, by optical absorption, on a single crystal, taken here to be of the form with space group Cmce (Udono et al., arXiv:cond-mat/0405482, 2004).", "The measured least direct gap is 0.87 eV, at an unstated temperature, by optical transmittance and reflectance, on a polycrystalline film (Bost and Mahan, Journal of Applied Physics, 1985).", "A measured gap includes the effects of vibrations and of spin–orbit coupling, which usually narrow it, and an optical one is lower again by the exciton's binding. Where the gap is indirect, a value that isn't said to be direct or indirect may be the lowest direct gap.", "Measured: band gap 0.83 eV (β, single crystal, indirect, p-type, extrapolated to 0 K, exciton binding energy of 12.6 meV assumed, optical absorption).", "Measured: band gap 0.85 eV (β, direct).", "Measured: band gap 0.86 eV (β, 77 K, indirect, optical measurements).", "Measured: smallest direct gap 0.85 eV (β, 298 K, optical measurements).", "Measured: smallest direct gap 0.87 eV (β, 298 K, optical measurements).", "Measured: smallest direct gap 0.85 eV (beta, optical)."], "structure": {"cell": {"a": 9.814, "b": 7.704, "c": 7.755}, "sites": [["Fe", "8d", 0.2168, 0, 0], ["Fe", "8f", 0, 0.1932, 0.1878], ["Si", "16g", 0.1267, 0.0444, 0.727], ["Si", "16g", 0.1282, 0.2265, 0.4506]], "relaxed_in": "r²SCAN", "starting_structure": "a measured one from the Crystallography Open Database"}, "ground_state": {"method": "r²SCAN", "program": "dft", "energy_above_hull_meV_per_atom": 0, "band_gap_eV": 0.95, "magnetic_order": "none"}, "notes_on_the_results": {"notes": ["Spin–orbit coupling doesn't change the gap in r²SCAN on this structure, and so is taken not to change HSE06's."]}, "run_times": {"this_property": ["HSE06 single point with band energies (24 atoms, 64 k-points, bands at 4 k-points): 4.6 min on 16 vCPUs (AMD EPYC).", "r²SCAN+SOC single point with band energies (24 atoms, 60 k-points, with a search for the band edges): 6.5 min on 16 vCPUs (AMD EPYC).", "Together these used 3.0 vCPU-hours.", "Of these, the runs added for a study of the band edges with spin–orbit coupling used 1.7 vCPU-hours."]}}